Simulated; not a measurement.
{"title": "Diffusion of Re through Ni₂Si, by Ni vacancies", "series": ["Guests in Ni₂Si, on the Ni site", "Re in silicides, on a metal's site"], "method": "Plane-wave PAW DFT in our DFT code, in a neutral periodic cell of the ideal crystal, of fixed size, at 0 K, with no zero-point energy or spin–orbit coupling. The learned potential PET-OMat-S 1.0 proposed starting structures, and gives none of the values. r²SCAN relaxed them with quicker settings: a 2×2×2 k-mesh, a smearing of 0.2 eV, coarser grids, larger cores for a host's late metals, and plane waves that fade out around 390 eV. r²SCAN's energies are single points at those structures, on a 7×7×6 mesh (interpolated from a coarser one) with that cutoff at 510 eV and a search for lower electronic and magnetic states, and are extrapolated from a smearing of 0.1 eV to none. PBEsol, RPBE and optB86b-vdW gave single points on the coarse mesh, with spin only where r²SCAN has moments and with those structures stretched to each one's own lattice, and take r²SCAN's correction for the mesh.", "search": "The potential found 48 forms and tried 140 paths between them. r²SCAN then made 41 relaxations, screened the saddles that could matter by single points, and made 12 climbing-image elastic bands, from bent starts. No saddle's vibrations were calculated. The search allows one vacancy, within 4.6 Å of the guest, and at most one host atom on a wrong site, so it leaves out clusters of vacancies. This is diffusion through the perfect lattice, while in a real film grain boundaries are often much faster.", "definitions": "The migration barrier is the highest saddle of the lowest path found on which the guest can travel without end, over the defect's lowest form. The pair has to travel as a whole, so the vacancy must also get round the guest, or leave it and come back. A binding energy is positive where the two attract. The activation energies are the highest saddle over the lone guest on its site, with and without the cost of making the vacancy, and hold at low temperature while few guests are paired. But where a vacancy costs less than the binding energy, most guests on these sites are paired in equilibrium, so the one with equilibrium vacancies counts from the pair, and equals the migration barrier. Clusters aren't allowed for. A guest that prefers another sort of site has to pay that difference too. A removed host atom goes to a reservoir at either of two limits. Each is where the host meets that pure element (face-centred cubic Ni; diamond-cubic Si) or, if that comes first, where the other element's vacancies cost nothing. Each method has its own limits, which are named as in r²SCAN. These are outer bounds, which ignore antisites, the host's other compounds and any that the guest would form. A relaxation volume is by how much the defect would swell the crystal at a fixed shape (which the bulk modulus also assumes), and directions are on the conventional cell's three axes.", "known_errors": "Against measurements, the main method's activation energies with equilibrium vacancies, taken at a pure element's chemical potential or midway between the two and not at these records' narrower limits, were 51% off on average (2.25 eV, and at worst 101% too high, for Mo in MoSi₂) for 10 cases in TiC, ZrC, NbC, NiAl, MoSi₂, TiSi₂, CoSi₂ and TiN, and 9 were too high. That misses our mark for the values. The other functionals erred alike. The cell's size and the search's limits explain a part. The rest, which wasn't tested, is probably that real samples are off stoichiometry, and diffuse by clusters of defects or along boundaries. So diffusion in a real film may be many decades faster. The barrier wasn't checked apart from the other terms. In tests, a final mesh 1.6 times as dense moved 9 barriers by 0.01 eV on average (0.4% of their size, and 0.03 eV at most), and 21 vacancies' formation energies by 0.03 eV on average (1.4% of their size, and 0.13 eV at most). Cells of twice the size moved 14 barriers by 0.09 eV on average (3.0% of their size, and 0.39 eV at most), and 12 vacancies' formation energies by 0.07 eV on average (2.3% of their size, and 0.29 eV at most). VASP in our DFT code's place moved 7 barriers by 0.01 eV on average (0.3% of their size, and 0.02 eV at most), and 4 vacancies' formation energies by 0.01 eV on average (0.3% of their size, and 0.02 eV at most). The search can miss a lower path or form. Of 53 routes that a test searched again, twice as hard and with other potentials, 4 ended with a saddle or a resting form over 0.1 eV lower, and 2 with one that much higher, by up to 23% of the barrier. Binding energies are less sure in proportion. The denser mesh moved 7 of them by 0.03 eV on average (9% of their size, and 0.06 eV at most), and the larger cells moved 10 by 0.04 eV (10%, and 0.14 eV at most).", "host": {"name": "Ni₂Si", "structure": "Co₂Si type", "space_group": "Pnma (62)", "r²SCAN lattice constants, Å": [4.93, 3.698, 7.01], "r²SCAN bulk modulus, GPa": 219, "supercell": "96 sites, at least 10.19 Å from their images", "formation energy, eV per atom": {"r²SCAN": -0.53, "PBEsol": -0.62, "RPBE": -0.51, "optB86b-vdW": -0.54}, "r²SCAN mean Bader charges, e": {"Ni": -0.28, "Si": 0.56}, "r²SCAN chemical potentials, in eV from the pure elements'": {"Ni-rich": {"Ni": 0.0, "Si": -1.58}, "Si-rich": {"Ni": -0.79, "Si": 0.0}}}, "values": {"migration barrier, eV": {"r²SCAN": 1.81, "PBEsol": 1.79, "RPBE": 1.67, "optB86b-vdW": 1.75}, "vacancy's formation energy, eV": {"against pure Ni": {"r²SCAN": 1.15, "PBEsol": 1.26, "RPBE": 1.13, "optB86b-vdW": 1.16}, "Ni-rich": {"r²SCAN": 1.15, "PBEsol": 1.26, "RPBE": 1.13, "optB86b-vdW": 1.16}, "Si-rich": {"r²SCAN": 0.36, "PBEsol": 0.32, "RPBE": 0.36, "optB86b-vdW": 0.36}}, "activation energy with equilibrium vacancies, eV": {"Ni-rich": {"r²SCAN": 2.84, "PBEsol": 2.91, "RPBE": 2.69, "optB86b-vdW": 2.8}, "Si-rich": {"r²SCAN": 2.05, "PBEsol": 1.97, "RPBE": 1.92, "optB86b-vdW": 1.99}}, "binding energy of the lowest pair, eV": {"r²SCAN": 0.13, "PBEsol": 0.14, "RPBE": 0.11, "optB86b-vdW": 0.12}, "activation energy at a fixed concentration of vacancies, eV": {"r²SCAN": 1.69, "PBEsol": 1.65, "RPBE": 1.56, "optB86b-vdW": 1.63}, "the path's highest hop that moves the guest": {"in which": "the guest moves 2.42 Å", "its top over the lowest pair, eV": {"r²SCAN": 1.81, "PBEsol": 1.79, "RPBE": 1.67, "optB86b-vdW": 1.75}}, "directions": "That barrier is for travel along [0 1 0] or any equivalent. A vacancy that goes further than 4.6 Å from the guest wasn't tried, and might open more directions at that barrier.", "migration barrier within the (1 0 0) plane or any equivalent (an upper bound), eV": {"r²SCAN": 2.62, "PBEsol": 2.49, "RPBE": 2.4, "optB86b-vdW": 2.48}, "migration barrier in all three dimensions (an upper bound), eV": {"r²SCAN": 2.85, "PBEsol": 2.82, "RPBE": 2.63, "optB86b-vdW": 2.71}, "agreement": "r²SCAN, PBEsol, RPBE and optB86b-vdW put the migration barrier from 1.67 to 1.81 eV, a spread of 8% of r²SCAN's value."}, "rates": {"about": "Each is log₁₀ of a rate in s⁻¹, as ν exp(−E/kT) with that functional's energy. ν is 2.6 THz, the frequency in a sine-shaped well of the limiting hop's r²SCAN height, length and mass. That leaves out the entropy and the number of equivalent hops, which can add two or more decades, and an error of 0.1 eV is 0.75 decades at 400 °C.", "one pair's passages over the highest saddle": {"100 °C": {"r²SCAN": -12.1, "PBEsol": -11.7, "RPBE": -10.1, "optB86b-vdW": -11.3}, "400 °C": {"r²SCAN": -1.1, "PBEsol": -1.0, "RPBE": -0.1, "optB86b-vdW": -0.7}, "800 °C": {"r²SCAN": 3.9, "PBEsol": 4.0, "RPBE": 4.6, "optB86b-vdW": 4.2}}}, "the lowest form, in r²SCAN": {"form": "The guest is on a site of Ni, 0.09 Å from its centre. Empty site: Ni (3.5 Å from the guest).", "guest's nearest atoms' distances, Å": {"Si": [2.41, 2.41, 2.45, 2.57, 2.57], "Ni": [2.59, 2.63, 2.63, 2.64, 2.65, 2.71, 2.75, 2.75]}, "guest's Bader charge, e": -0.35, "guest's Bader volume, Å³": 15.7, "guest's moment, μB": 0.0, "relaxation volume, Å³": 1.1, "atoms around the guest (x y z from it, Å)": "Si -1.42 -1.87 -0.54; Si -1.42 1.87 -0.54; Si 1.15 0.00 -2.17; Si 1.22 -1.84 1.33; Si 1.22 1.84 1.33; Ni 2.55 0.00 0.49; Ni 1.52 1.92 -0.95; Ni 1.52 -1.92 -0.95; Ni -2.53 0.00 0.76; Ni 0.65 0.00 2.56; Ni -2.04 0.00 -1.79; Ni -1.07 1.84 1.74; Ni -1.07 -1.84 1.74; Ni -0.42 -1.77 -2.70; Ni -0.42 1.77 -2.70; Si -1.63 0.00 2.97"}, "the highest saddle, in r²SCAN": {"on a hop in which": "the guest moves 2.42 Å", "guest's nearest atoms' distances, Å": {"Si": [2.31, 2.35, 2.36, 2.57, 2.93], "Ni": [2.54, 2.78, 2.83, 2.84, 2.85, 2.87, 3.01]}, "guest's Bader charge, e": -0.73, "guest's Bader volume, Å³": 18.2, "guest's moment, μB": 0.0, "relaxation volume, Å³": 2.4, "atoms around the guest (x y z from it, Å)": "Si -0.11 1.13 -2.02; Si -0.74 -0.93 2.03; Si 2.16 -0.93 -0.11; Ni -1.84 1.18 1.30; Si -2.43 -0.85 -0.08; Ni 1.18 -0.84 -2.38; Ni -2.30 1.05 -1.28; Ni 0.72 -2.68 0.57; Ni 1.68 -0.85 2.14; Ni -0.63 2.77 -0.47; Si -0.14 -2.50 -1.53; Ni 2.51 1.00 -1.33; Ni 0.10 0.99 2.95; Ni -1.30 -0.83 -2.77; Si 1.84 2.76 -0.09; Si -0.42 2.88 1.81; Ni 3.12 0.99 1.12"}, "path": {"about": "Energies here are r²SCAN's with the quicker settings, over form A, which is the lowest with the final ones. These hops can be repeated without end, and each round advances the guest by 3.7 Å along [0 1 0] on average.", "forms": {"A": {"energy, eV": 0.0, "form": "The guest is on a site of Ni, 0.09 Å from its centre. Empty site: Ni (3.5 Å from the guest)."}, "B": {"energy, eV": 0.17, "form": "The guest is on a site of Ni, 0.09 Å from its centre. Empty site: Ni (2.5 Å from the guest)."}, "C": {"energy, eV": 0.01, "form": "The guest is on a site of Ni, 0.05 Å from its centre. Empty site: Ni (2.5 Å from the guest)."}, "D": {"energy, eV": 0.17, "form": "The guest is on a site of Ni, 0.07 Å from its centre. Empty site: Ni (4.5 Å from the guest)."}, "E": {"energy, eV": 0.15, "form": "The guest is on a site of Ni, 0.05 Å from its centre. Empty site: Ni (4.5 Å from the guest)."}, "F": {"energy, eV": 0.11, "form": "The guest is on a site of Ni, 0.07 Å from its centre. Empty site: Ni (3.7 Å from the guest)."}, "G": {"energy, eV": 0.2, "form": "The guest is on a site of Ni, 0.11 Å from its centre. Empty site: Ni (2.5 Å from the guest)."}, "H": {"energy, eV": 0.62, "form": "The guest is on a site of Ni, 0.06 Å from its centre. Empty site: Ni (2.5 Å from the guest)."}, "I": {"energy, eV": 0.34, "form": "The guest is on a site of Ni, 0.13 Å from its centre. Empty site: Ni (3.9 Å from the guest)."}, "J": {"energy, eV": 0.56, "form": "The guest is on a site of Ni, 0.12 Å from its centre. Empty site: Ni (4.5 Å from the guest)."}}, "hops": [{"from": "A", "to": "B", "in which": "an atom of Ni moves 2.31 Å", "top, eV": 1.04}, {"from": "B", "to": "C", "in which": "an atom of Ni moves 2.7 Å", "top, eV": 1.42}, {"from": "C", "to": "D", "in which": "an atom of Ni moves 2.49 Å", "top, eV": 1.09}, {"from": "D", "to": "E", "in which": "an atom of Ni moves 2.5 Å", "top, eV": 1.07}, {"from": "E", "to": "F", "in which": "an atom of Ni moves 2.38 Å", "top, eV": 1.22}, {"from": "F", "to": "G", "in which": "an atom of Ni moves 2.55 Å", "top, eV": 0.95}, {"from": "G", "to": "H", "in which": "the guest moves 2.42 Å", "top, eV": 1.76}, {"from": "H", "to": "I", "in which": "an atom of Ni moves 2.22 Å", "top, eV": 1.56}, {"from": "I", "to": "J", "in which": "an atom of Ni moves 2.58 Å", "top, eV": 1.6}, {"from": "J", "to": "I", "in which": "an atom of Ni moves 2.58 Å", "top, eV": 1.6}, {"from": "I", "to": "H", "in which": "an atom of Ni moves 2.22 Å", "top, eV": 1.56}, {"from": "H", "to": "G", "in which": "the guest moves 2.42 Å", "top, eV": 1.76}, {"from": "G", "to": "F", "in which": "an atom of Ni moves 2.55 Å", "top, eV": 0.95}, {"from": "F", "to": "E", "in which": "an atom of Ni moves 2.38 Å", "top, eV": 1.22}, {"from": "E", "to": "D", "in which": "an atom of Ni moves 2.5 Å", "top, eV": 1.07}, {"from": "D", "to": "C", "in which": "an atom of Ni moves 2.49 Å", "top, eV": 1.09}, {"from": "C", "to": "B", "in which": "an atom of Ni moves 2.7 Å", "top, eV": 1.42}, {"from": "B", "to": "A", "in which": "an atom of Ni moves 2.31 Å", "top, eV": 1.04}]}, "run_times": ["r²SCAN relaxation of the perfect supercell, in our DFT code (96 atoms): 31 s on 16 vCPUs (AMD EPYC).", "r²SCAN single points at the full cutoff, on the fine mesh with a search for lower electronic states, and on the coarse mesh, in our DFT code, 10 runs (95 to 96 atoms): 29 to 45 s each on one H100.", "single points in PBEsol, RPBE, optB86b-vdW, in our DFT code, 4 runs (95 to 96 atoms): 11 to 45 s each on one H100.", "relaxations of a reference crystal or molecule in each functional, in our DFT code, 8 runs (1 to 12 atoms): 6 to 52 s each on 8 vCPUs (AMD EPYC).", "a search for forms and paths with the learned potential PET-OMat-S 1.0, which only proposes structures (95 atoms): 977 s on 8 vCPUs (AMD EPYC).", "a stretch of the search for the lowest path, which is many r²SCAN relaxations and elastic bands, in our DFT code (95 atoms): 204 s on one H100.", "a search for single sites' forms with the learned potential PET-OMat-S 1.0, which only proposes structures, 2 runs (95 to 96 atoms): 78 to 501 s each on 4 vCPUs (AMD EPYC).", "r²SCAN relaxations of one site, in our DFT code, 2 runs (95 to 96 atoms): 171 to 236 s each on 8 vCPUs (AMD EPYC, AMD EPYC 9755)."]}